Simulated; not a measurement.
{"series": "Y on In's site in In2O3, at each charge, as a scatterer of heat", "what_changes": "the charge", "about": "These values are gathered from the members' own records, and the series may have further members that aren't given here. A pair of members is compared in the methods that have both. The methods disagree on it if two put it in opposite orders, each by more than any stated margin, and it's otherwise too close to tell if one is within that margin. Signs are counted likewise. A percentage is null where the mean size is within the margin. Agreement between methods doesn't show that they're right.", "quantities": [{"quantity": "the thermal resistivity that 1e20 defects per cm³ add at 300 K, in m K/kW", "methods_and_checks": ["Each value is from VASP's force constants in that method, our T-matrix for one defect, and phono3py's Boltzmann equation, with our own sum over the three lowest branches. HSE06 and PBEsol take part of their force constants from r²SCAN, so the three aren't independent. Scattering by free carriers is left out, and for dopants that give them the measured added resistivity is typically four times r²SCAN's. For other impurities r²SCAN's is typically off by a factor of 1.6, either way. Both missed our pass mark of 1.5. Defects nearly always lower the conductivity, so the tally of signs says little here."], "members": [{"member": "a charge of +2", "note": "It's at 24d (0.2838, 0, 0.25).", "r²SCAN": 16.7, "HSE06": 12.1, "PBEsol": 16.4}, {"member": "a charge of 0", "note": "It's at 24d (0.2838, 0, 0.25).", "r²SCAN": 1.0, "HSE06": 0.926, "PBEsol": 1.03}], "agreement": {"all methods": {"on_each_member's_sign": {"agree": 2, "disagree": 0}, "on_each_pair's_order": {"agree": 1, "disagree": 0}}, "HSE06 against r²SCAN": {"on_each_member's_sign": {"agree": 2, "disagree": 0}, "on_each_pair's_order": {"agree": 1, "disagree": 0}, "mean_difference": -2.34, "mean_absolute_difference_as_percent_of_the_mean_size": 26.4, "mean_absolute_difference_in_changes_between_members_as_percent_of_their_mean_size": 28.8}, "PBEsol against r²SCAN": {"on_each_member's_sign": {"agree": 2, "disagree": 0}, "on_each_pair's_order": {"agree": 1, "disagree": 0}, "mean_difference": -0.135, "mean_absolute_difference_as_percent_of_the_mean_size": 1.9, "mean_absolute_difference_in_changes_between_members_as_percent_of_their_mean_size": 2.1}}}, {"quantity": "the fall in the conductivity, as a mean over directions, at 300 K with 1e20 defects per cm³, in per cent", "methods_and_checks": ["Each value is from VASP's force constants in that method, our T-matrix for one defect, and phono3py's Boltzmann equation, with our own sum over the three lowest branches. HSE06 and PBEsol take part of their force constants from r²SCAN, so the three aren't independent. Scattering by free carriers is left out, and for dopants that give them the measured added resistivity is typically four times r²SCAN's. For other impurities r²SCAN's is typically off by a factor of 1.6, either way. Both missed our pass mark of 1.5. Defects nearly always lower the conductivity, so the tally of signs says little here."], "members": [{"member": "a charge of +2", "note": "It's at 24d (0.2838, 0, 0.25).", "r²SCAN": 17.7, "HSE06": 12.9, "PBEsol": 16.7}, {"member": "a charge of 0", "note": "It's at 24d (0.2838, 0, 0.25).", "r²SCAN": 1.3, "HSE06": 1.1, "PBEsol": 1.2}], "agreement": {"margin": 1.0, "all methods": {"on_each_member's_sign": {"agree": 2, "disagree": 0}, "on_each_pair's_order": {"agree": 1, "disagree": 0}}, "HSE06 against r²SCAN": {"on_each_member's_sign": {"agree": 2, "disagree": 0}, "on_each_pair's_order": {"agree": 1, "disagree": 0}, "mean_difference": -2.5, "mean_absolute_difference_as_percent_of_the_mean_size": 26.3, "mean_absolute_difference_in_changes_between_members_as_percent_of_their_mean_size": 28.0}, "PBEsol against r²SCAN": {"on_each_member's_sign": {"agree": 2, "disagree": 0}, "on_each_pair's_order": {"agree": 1, "disagree": 0}, "mean_difference": -0.55, "mean_absolute_difference_as_percent_of_the_mean_size": 5.8, "mean_absolute_difference_in_changes_between_members_as_percent_of_their_mean_size": 5.5}}}, {"quantity": "the guest's mean stiffness against being moved alone, as a change in per cent from that of the atom that it replaces", "methods_and_checks": ["Each value is from VASP's force constants in that method, our T-matrix for one defect, and phono3py's Boltzmann equation, with our own sum over the three lowest branches. HSE06 and PBEsol take part of their force constants from r²SCAN, so the three aren't independent. Scattering by free carriers is left out, and for dopants that give them the measured added resistivity is typically four times r²SCAN's. For other impurities r²SCAN's is typically off by a factor of 1.6, either way. Both missed our pass mark of 1.5."], "members": [{"member": "a charge of +2", "note": "It's at 24d (0.2838, 0, 0.25).", "r²SCAN": 24.0, "HSE06": 26.0, "PBEsol": 25.0}, {"member": "a charge of 0", "note": "It's at 24d (0.2838, 0, 0.25).", "r²SCAN": 3.0, "HSE06": 3.0, "PBEsol": 4.0}], "agreement": {"margin": 2.0, "all methods": {"on_each_member's_sign": {"agree": 2, "disagree": 0}, "on_each_pair's_order": {"agree": 1, "disagree": 0}}, "HSE06 against r²SCAN": {"on_each_member's_sign": {"agree": 2, "disagree": 0}, "on_each_pair's_order": {"agree": 1, "disagree": 0}, "mean_difference": 1.0, "mean_absolute_difference_as_percent_of_the_mean_size": 7.4, "mean_absolute_difference_in_changes_between_members_as_percent_of_their_mean_size": 9.5}, "PBEsol against r²SCAN": {"on_each_member's_sign": {"agree": 2, "disagree": 0}, "on_each_pair's_order": {"agree": 1, "disagree": 0}, "mean_difference": 1.0, "mean_absolute_difference_as_percent_of_the_mean_size": 7.4, "mean_absolute_difference_in_changes_between_members_as_percent_of_their_mean_size": 0.0}}}]}